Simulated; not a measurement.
{"formula": "NaPuMoO4(SO4)", "space_group": "I-4", "property": "effective masses", "method": {"name": "r²SCAN without spin–orbit coupling or phonons, as the bare bands' conductivity masses, averaged over each edge's carriers at 300 K", "program": "The DFT code and BoltzTraP2 26.3.1"}, "notes": ["A carrier's mass is the harmonic mean over directions.", "The distance to the next band is the least at one k-point, among the states within 0.1 eV of the edge.", "The masses are averaged over magnetic domains.", "A density-of-states mass is that of one band with both spins which would hold as many carriers.", "The moments are held in their order, which a real crystal may have lost at 300 K. Another order, even of nearly the same energy, can halve or double a heavy mass.", "Values are capped at 50 mₑ. A heavier mass is only rough, and the interpolation's noise can make it far too light.", "In reality an actinide's 5f bands are much changed by spin–orbit coupling and by correlation, which are left out, so the figures for any edge that is made of them are only a rough guide.", "The remaining notes are on the crystal's structure and ground state.", "A partly filled 5f shell has several states in r²SCAN, and a calculation can end in one that is up to 0.1 eV per atom above the lowest, with another gap and another ranking of the magnetic orders.", "r²SCAN puts the filled 5f levels of plutonium too high and the empty ones too low, so the real gap may be much wider than r²SCAN's, as it was by 1.5 to 2 eV in our tests of three dioxides.", "r²SCAN can choose the wrong magnetic order, or give one to a crystal that really has none."], "caution": "Some of these results are doubtful; see the notes after them.", "values": {"electron_mass_mₑ": 3.9, "electron_masses_by_direction_mₑ": {"in the ab plane": 4.2, "along c": 3.4}, "electron_density_of_states_mass_mₑ": 2.3, "effective_density_of_conduction_states_at_300_K_per_cm3": 8.7e+19, "conduction_bottom_at": "Γ", "distance_to_the_next_conduction_band_of_its_spin_eV": 0.23, "distance_to_the_conduction_bottom_of_the_other_spin_eV": 0.72, "hole_mass_mₑ": 38, "hole_masses_by_direction_mₑ": {"in the ab plane": 26, "along c": "over 50"}, "hole_density_of_states_mass_mₑ": 17, "effective_density_of_valence_states_at_300_K_per_cm3": 1.8e+21, "valence_top_at": "Γ", "distance_to_the_next_valence_band_of_its_spin_eV": 0.18, "distance_to_the_valence_top_of_the_other_spin_eV": 2.89}, "structure": {"cell": {"a": 5.123, "c": 11.654}, "sites": [["Na", "2a", 0, 0, 0], ["Pu", "2c", 0, 0.5, 0.25], ["Mo", "2b", 0, 0, 0.5], ["S", "2d", 0, 0.5, 0.75], ["O", "8g", 0.126, 0.2601, 0.4164], ["O", "8g", 0.1297, 0.7025, 0.8215]], "relaxed_in": "r²SCAN", "starting_structure": "a calculated one from the Open Quantum Materials Database"}, "ground_state": {"method": "r²SCAN", "program": "dft", "energy_above_hull_meV_per_atom": 4, "magnetic_order": "ferromagnetic", "kind_of_order_is_decided_in_this_method": false}, "notes_on_the_results": {"notes": ["Holes, whose edge lies at Γ: 26.0 mₑ in the ab plane and 770 along c, with a harmonic mean of 38.4. Their density-of-states mass, that of one band with both spins which would hold as many carriers as all their valleys do, is 17.4 mₑ. At the edge's own wavevector, the next band of its spin lies 0.28 eV lower. Among the states within 0.1 eV of the edge, that vertical distance falls to about 0.18 eV. The other spin's edge lies about 2.89 eV lower.", "The gap of these bands, 0.51 eV, is well under HSE06's, 2.79, so their edges may be other states than the real ones, or have other shapes.", "The remaining notes are on the crystal's structure and ground state.", "The ground state's moments on plutonium are the spins alone, without the orbital moments that spin–orbit coupling brings. The real moments on plutonium, and their order, may be quite different, or they may vanish.", "The magnetic order is undecided, since the lowest states are too close to rank with confidence.", "The gap depends on the order: in r²SCAN and on the same k-points, another state, with opposed spins and no net moment, has a gap that is 0.16 eV wider.", "A distortion to a lower symmetry strains the crystal by up to 0.4% and shifts atoms by up to 0.01 Å, which is averaged out in the structure that is given."], "on_the_method": {"known_error": "We have no test on magnets or on bands as narrow as its electrons' and holes', whose masses depend strongly on the functional, and whose real carriers often hop as small polarons."}}, "run_times": {"this_property": ["r²SCAN single point with band energies, 4 runs (12 atoms, 256 k-points, spin-polarised): from 99 s (bands at 103 k-points) to 3.2 min (bands at 320 k-points) on 16 vCPUs (Intel Xeon), summing to 9.3 min.", "BoltzTraP2, band interpolation and Boltzmann transport (12 atoms, 4 bands, 236 irreducible k-points): 5 s on 4 vCPUs (Intel Xeon).", "Together these used 2.5 vCPU-hours."]}}